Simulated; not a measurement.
{"formula": "ZnSeO3", "space_group": "Pbca", "property": "band gap", "method": {"name": "HSE06, without phonons or spin–orbit coupling, but for the values that name the coupling", "program": "dft"}, "notes": ["HSE06's band edges were sought on its k-mesh, at points where the ground state's bands lie at or near their edges, and where its own levels pointed to a narrower gap. So a place that symmetry doesn't fix is usually taken from those bands, and is only rough.", "Coordinates of k are in the reciprocal axes of the conventional cell."], "caution": "The crystal's structure or ground state is in some doubt; see the notes after the results.", "structure": {"cell": {"a": 6.222, "b": 11.983, "c": 7.246}, "sites": [["Zn", "8c", 0.1344, 0.0953, 0.1083], ["Se", "8c", 0.1098, 0.1425, 0.5439], ["O", "8c", 0.0185, 0.5933, 0.153], ["O", "8c", 0.1585, 0.5654, 0.5292], ["O", "8c", 0.1996, 0.233, 0.9666]], "relaxed_in": "r²SCAN", "starting_structure": "a measured one from the Crystallography Open Database"}, "values": {"band_gap_eV": 5.79, "gap_type": "direct", "valence_top_at": "near k = (0, 0, 0.26)", "conduction_bottom_at": "near k = (0, 0, 0.26)", "least_direct_gap_eV": 5.79, "band_gap_with_spin_orbit_eV": 5.78}, "ground_state": {"method": "r²SCAN", "program": "dft", "energy_above_hull_meV_per_atom": 0, "band_gap_eV": 4.68, "magnetic_order": "none"}, "notes_on_the_results": {"notes": ["The valence bands are as high at a point near k = (0.17, 0, 0.33), to within 0.01 eV.", "The gap with spin–orbit coupling is HSE06's, less the 0.01 eV that the coupling takes from the gap in r²SCAN on this structure.", "The remaining notes are on the crystal's structure and ground state.", "Only estimates put some other structures of this formula higher, so one may still be lower. They rest partly on a stored DFT result in the DFT code's r²SCAN+rVV10, shifted by a fit to the scale of the DFT code's r²SCAN, and partly on a structure that a learned potential relaxed, and DFT didn't."], "on_the_method": {"known_error": "In our tests on crystals other than halides to which it gave 4 to 6 eV, HSE06 missed 14 measured band gaps by 0.4 eV on average, nearly always too narrow, and 28 edges of absorption by as much, either way."}}, "run_times": {"this_property": ["HSE06 single point with band energies (40 atoms, 12 k-points, bands at 10 k-points): 98 s on 16 vCPUs (AMD EPYC).", "r²SCAN+SOC single point with band energies (40 atoms, 18 k-points, with a search for the band edges over many further k-points): 31 s on 16 vCPUs (AMD EPYC).", "Together these used 34 vCPU-minutes.", "Of these, the runs added for a study of the band edges with spin–orbit coupling (methods run: r²SCAN+SOC) used 8.3 vCPU-minutes.", "A calculation may also rest on runs that weren't added for it."]}}